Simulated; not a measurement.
{"formula": "Ti3Pd4", "space_group": "R-3", "property": "optical response and colour of a metal", "method": {"name": "r²SCAN", "program": "dft", "known_error": "In our tests on 21 metals, its reflectance near 633 nm missed the measured one by 4 percentage points in the median, but by 19 to 28 in copper, TiN and AuAl₂, and in an earlier test by 38 in VN."}, "notes": ["The spectrum is that of independent particles, without local fields or spin–orbit coupling. The free electrons' damping isn't calculated, but taken as 0.1 eV. The transitions between bands are smeared by 0.1 eV, and their lifetimes, which would smooth peaks and dips, are left out.", "A reflectance is a flat surface's at normal incidence, and the colour is that of its mirror reflection in daylight. They and ε are means over polarisations. The film is free-standing and has that mean ε, and the sunlight is AM1.5G. The sphere is far smaller than the wavelength, and a value for a range is a mean over photon energy. The dip is the lowest clear local minimum from 390 to 750 nm, and its place is only rough.", "The lowest plasmon is taken as the first energy at which ε₁ rises through zero with an ε₂ under 2, or under 5 if that zero is sharp. The strongest peak of energy loss can lie far higher. Over 8 eV ε₁ often grazes zero, so the plasmon can be many eV wide, and another zero could have counted. Its energy hasn't been tested against measurement."], "values": {"unscreened_plasma_energy_of_free_electrons_eV": 2.5, "least_unscreened_plasma_energy_over_polarisations_eV": 2.19, "polarisation_of_plasmon_and_onset": "along c", "lowest_plasmon_eV": 10.29, "interband_onset_eV": null, "reflectance_percent": {"450 nm": 45, "550 nm": 50, "633 nm": 49, "650 nm": 49}, "permittivity_at_633_nm": {"ε1": 4.2, "ε2": 19}, "dip_in_reflectance": {"wavelength_nm": 430, "reflectance_percent": 45}, "interband_ε2": {"0.5 eV": 89, "0.75 eV": 51, "1 eV": 42, "1.25 eV": 30, "1.5 eV": 24, "2 eV": 19, "3 eV": 16, "5 eV": 10}, "colour_CIELAB": {"L*": 76, "a*": -2, "b*": 4, "C*": 5}, "sunlight_absorbed_by_an_opaque_piece_percent": 44, "daylight_through_a_10_nm_film_percent": 24, "width_of_hyperbolic_range_eV": 0.0, "absorption_of_a_small_sphere_in_water_um2_per_um3": {"400 to 700 nm": 13, "700 to 1350 nm": 5.5}, "mean_interband_ε2_from_800_to_2500_nm": 43}, "structure": {"cell": {"a": 11.82, "c": 5.393}, "sites": [["Ti", "18f", 0.0451, 0.2217, 0.2124], ["Pd", "3a", 0, 0, 0], ["Pd", "3b", 0, 0, 0.5], ["Pd", "18f", 0.0524, 0.2628, 0.6991]], "relaxed_in": "r²SCAN", "starting_structure": "a calculated one from the Alexandria database"}, "ground_state": {"method": "r²SCAN", "program": "dft", "energy_above_hull_meV_per_atom": 42, "magnetic_order": "none"}, "notes_on_the_results": {"notes": ["The free electrons' plasma energy is 2.50 eV (2.2 across c and 3.0 along c). The plasmon is given for light polarised along c, where the crystal conducts best. That polarisation's ε₁ first rises through zero at 1.25 eV, but with an ε₂ of 29 that is too damped to count as a plasmon. The lowest zero that is sharp, or has little loss, is the plasmon at 10.29 eV.", "Up to 8 eV, the mean ε₂ of the transitions between bands has a local peak of 21 at 3.7 eV. For light polarised along c, the ε₂ of the transitions between bands is already over 1 at 0.3 eV, the lowest energy that is looked at, so no onset is given. A clear window, in which it stays under 1 just above the plasmon, is looked for only where the plasmon lies under 5 eV.", "The absorption of a small sphere of it in water has no strong, clear peak between 0.5 and 5 eV, but rises to 47 μm² per μm³ by 5 eV. The sphere's plasmon needs ε₁ near −3.5 and a small ε₂.", "From 1.26 eV to 1.44 eV, ε₁ is negative for one polarisation and positive for another, and that is the widest of several such stretches. But to count as hyperbolic it has to be larger in size than ε₂ in both, and no such range is 0.05 eV wide. Within that stretch it comes nearest at 1.36 eV, where ε is −5.7 + 26i across c and 0.87 + 28i along c."]}, "run_times": {"this_property": ["r²SCAN single point with independent-particle optics (14 atoms, 320 k-points, 245 bands, k·p interpolation between the k-points): 95 s on 16 vCPUs (Intel Xeon)."]}}